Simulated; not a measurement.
{"formula": "C10H14CuO4", "space_group": "P2_1/c", "property": "magnetic ground state among collinear orders", "method": {"name": "r²SCAN+rVV10", "program": "dft", "known_error": "On insulators without a U in our tests, it told rightly whether a magnet has a net moment or is an antiferromagnet in 124 of 135, missed measured ordered moments by 0.4 μB on average, and gave an order to 9 of 22 that really have none. Its competing phases and elements may have used any of our builds. Put on one zero, their energies agreed within 0.13 meV per atom in nine of ten, but about one magnetic run in fifty ended in another state."}, "notes": ["The moments are spins alone, and a site's is that within a sphere whose radius is about 0.4 of its atom's shortest bond.", "A label such as O1 counts that element's sites, in the structure's order.", "r²SCAN binds monovalent Cu in oxides too weakly against divalent Cu and the metal, by about 0.1 eV for each Cu atom in our test against measurement. So it makes Cu₂O unstable against CuO and Cu, though the real one is stable.", "Without a U, the gap in r²SCAN+rVV10 of a compound with moments on an open d shell can be several times too narrow."], "caution": "Some of these results are doubtful; see the notes after them.", "values": {"magnetic_order": "ferromagnetic", "kind_of_order_is_decided_in_this_method": false, "net_moment_μB_per_formula_unit": 1.0, "magnetisation_T": 0.047, "site_moments_μB": {"Cu": 0.64, "O1": 0.06, "O2": 0.06}, "list_of_orders": [{"order": "spins opposed in all of the Cu–Cu pairs at 4.83 Å, half at 7.22 Å and half at 7.96 Å", "energy_meV_per_magnetic_atom": -0.2}, {"order": "spins opposed in none of the Cu–Cu pairs at 4.83 Å, all at 7.22 Å and all at 7.96 Å", "energy_meV_per_magnetic_atom": -0.1}, {"order": "spins opposed in none of the Cu–Cu pairs at 4.83 Å, none at 7.22 Å and all at 7.96 Å", "energy_meV_per_magnetic_atom": -0.1}, {"order": "spins opposed in none of the Cu–Cu pairs at 4.83 Å, half at 7.22 Å and half at 7.96 Å", "energy_meV_per_magnetic_atom": 0.0}, {"order": "parallel spins", "energy_meV_per_magnetic_atom": 0}]}, "structure": {"cell": {"a": 9.868, "b": 4.832, "c": 13.61, "beta": 129.94}, "sites": [["Cu", "2a", 0, 0, 0], ["H", "4e", 0.0548, 0.2173, 0.709], ["H", "4e", 0.2678, 0.5493, 0.8676], ["H", "4e", 0.2784, 0.781, -0.0274], ["H", "4e", 0.4028, 0.0328, 0.5335], ["H", "4e", 0.3899, 0.076, 0.8825], ["H", "4e", 0.3681, 0.2612, 0.7617], ["H", "4e", 0.4806, 0.5623, 0.3142], ["C", "4e", 0.0428, 0.0311, 0.6595], ["C", "4e", 0.1264, 0.0824, 0.4296], ["C", "4e", 0.1975, 0.5869, 0.1935], ["C", "4e", 0.2792, 0.5623, 0.9529], ["C", "4e", 0.3706, 0.0529, 0.7944], ["O", "4e", 0.1633, 0.1981, 0.9943], ["O", "4e", 0.2034, 0.6939, 0.6444]], "relaxed_in": "r²SCAN+rVV10", "starting_structure": "a measured one from the Crystallography Open Database"}, "ground_state": {"method": "r²SCAN+rVV10", "program": "dft", "energy_above_hull_meV_per_atom": 165}, "notes_on_the_results": {"notes": ["By their coarse meshes of k-points, the list's energies can be several meV off.", "The lowest orders that were compared lie within 1 meV per magnetic atom of each other, so in this method the crystal would order only below about 10 K, if at all, unless other pairs of spins couple more strongly.", "Its volume ends 9% smaller and its cell's c ends 9% shorter than in the measured structure from which it began. The calculation leaves out thermal and zero-point expansion.", "The magnetic order is undecided, since the lowest states are too close to rank with confidence. One of them has opposed spins and no net moment, and the values are for another.", "No state is clearly lower than this one, of those found from 12 collinear starts. The list's distances and energies, per Cu, are from rougher runs with fewer k-points, on the structure relaxed from parallel spins. With the two compared states relaxed and with the full k-points, the lowest of them lies 0.1 meV per Cu below this state, which is too little to count. In the rougher runs, an opposed order at −0.2 meV per Cu has a gap in r²SCAN+rVV10 that is 0.05 eV wider than parallel spins'. The list leaves out further states, from 0.0 up."]}}